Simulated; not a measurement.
{"what": "the N 1s XPS line, atom by atom", "series": ["the N 1s line in this stack, by the atom's bonds and depth, with typical atoms of the commonest and the most unlike bondings", "the core lines of SiO₂ on the polar faces of GaN and of stacks of the same bonding, by the channel's share of Al", "the N 1s line of N in each bonding at an interface, from that of the GaN there, by the stack"], "stack": "SiO₂ on the polar faces of GaN", "model": "The clean cell has 266 atoms and is 11.5 × 11.5 Å in the plane. It repeats 12 Å of GaN and 13 Å of amorphous SiO₂, with no vacuum. In the plane the GaN has r²SCAN's lattice constant (a = 3.184 Å). The film is one small, fully bonded network of about 2.3 g/cm³, which stands in for the glass. Interface 1 has 12 Ga–O bonds to the film. Interface 2 has seven N–Si and four N–Ga bonds to the film, with four Ga atoms in the film beside it. Both faces' bonding was chosen by counting electrons, to fill every bond and to offset the crystal's polarisation. The cell has one threefold Ga atom and three threefold O atoms. The cell is one of 48 networks that were annealed by switching bonds under a model of springs, with six H atoms on chosen sorts of site. The learned potential PET-MAD relaxed the lowest, and r²SCAN chose among eight for a low energy, a clean gap, a small field in the channel and a usual density. The cell was aged until 47 anneals and pushes with PET-MAD proposed nothing that r²SCAN put 0.01 eV lower. r²SCAN then relaxed its atoms and its period. A real interface has many local structures, and this is only one.", "method": "XPS binding energies by ΔSCF in VASP 6.6.1, with plane waves to 420 eV and PAW potentials, in the screened hybrid HSE06, the meta-GGA r²SCAN and the GGA PBEsol, each self-consistent. A binding energy is the total energy with one core electron taken from one atom, less the ground state's, with the atoms held. The valence electrons relax about the hole. The hole is spherical and has no spin, and the other core electrons are frozen, so there are no multiplets, spin–orbit splittings, satellites or widths. The structures were relaxed beforehand in our DFT code's HSE06. The runs have the one k-point (¼, ¼, ¼). The electron leaves the cell, and the hole's periodic images are removed by this study's own solution of Komsa and Pasquarello's model, with the layers' calculated optical permittivities. That leaves a lone hole at its nearest interface, with the thick layer on each side going on for ever, and with any layer of under 8.5 Å between them as it is. No layer has free carriers. The PAW files are Ga_d, H, N, O and Si_GW. VASP's warning from BRMIX comes once, as a charged cell's run starts from neutral atoms' densities, and is harmless there. Where mixing didn't settle, a run went on by direct minimisation, and any error from FEXCP is that first try's.", "known_errors": "Against measurements, this study's HSE06 values (r²SCAN's at metals) were off on average by 0.32 eV (28.4%) in 55 shifts of atoms at interfaces or defects (with the right sign in 50 of the 51 of 0.3 eV or more), 0.33 eV (12.1%) in 16 shifts between layers (with the right sign in 16 of the 16 of 0.3 eV or more) and 0.42 eV (42% of a typical shift of 1 eV) in 38 lines counted from another element's or from a metal's Fermi level. Our marks are 25% with nine right signs in ten for each of the first two groups, and 0.5 eV for the third. By those, the first misses. Without GeO₂'s values, whose miss led us to change Ge's PAW file, the first group was 0.29 eV (26.6%) off, and the first misses. 49 more measured values have no calculated one. A measured peak's assignment to a bonding is itself often inferred, and some were measured on another shell, as Ga's and Ge's 3d. As a test of the frozen core, HSE06's shifts between gas molecules were set against all-electron ΔSCF in PySCF: N 1s was, on average over 5 shifts, 0.07 eV (2%) off. In r²SCAN, a cell of twice the area moved six shifts in three clean stacks by up to 0.04 eV (4% of a shift of 1 eV), and a 4 × 4 mesh of k-points by up to 0.01. A shift between two layers includes this model's interface dipole. Its error can only be judged from the band offsets, which have the functional's own error too. In our DFT code's HSE06 its barrier for holes from GaN into amorphous SiO₂, at its (0001) face, is 1.16 eV (53%) under the median of 4 laboratories' measurements, which span 1.4 eV. In our DFT code's HSE06 its barrier for holes from GaN into amorphous SiO₂, at its (000-1) face, is 1.60 eV (60%) under the median of 2 laboratories' measurements, which span 1.1 eV.", "conventions": "A shift is positive where the binding energy is higher, and counts from a layer's mean line in the clean stack: N 1s from that of the GaN. A mean line is that of the layer's regular inner atoms, with their mean initial state and the mean screening of up to three of them. A shift's initial-state part is that of the core's Kohn–Sham level in the ground state, and its final-state part is the rest, which comes from how the hole is screened. Each binding energy is calculated as a difference from the same line in a gas, and put on an absolute scale by the measured N 1s at 405.56 eV in NH₃ (as given in Huang, J. Chem. Theory Comput., 20, 7990, 2024). A shift uses no measured value. The valence edge of GaN is its bulk's, at the layer's middle in the clean stack, in each functional's own bands, and a crystal's includes spin–orbit coupling. Its distance from this cell's last filled level is our DFT code's, with r²SCAN's for PBEsol. A measurement from the Fermi level is higher by that level's height over the edge. An IAO charge is an atom's charge in our DFT code's intrinsic atomic orbitals, in HSE06, without the hole. Atoms keep their numbers in the clean stack. A depth counts from the plane that divides two layers, which an interface's own atoms can lie on either side of. Interface 1 is the Ga face, (0001), of GaN under SiO₂. Interface 2 is the N face, (000-1), of GaN under SiO₂.", "mean_lines": [{"line": "N 1s", "layer": "GaN", "inner_atoms": 45, "of_which_a_hole_counts_in_the_mean": 1, "shift_eV": "the zero", "N 1s binding energy from the valence edge of GaN, eV": {"HSE06": 395.29, "r²SCAN": 395.77, "PBEsol": 396.26}, "standard_deviation_of_their_initial_state_shifts_in_PBEsol_eV": 0.08, "slope_of_the_layer's_initial_state_shifts_along_z_in_PBEsol_eV_per_nm": -0.02, "part of the line that is screening by the other layers, in the continuum model, eV": 0.05}], "atoms_with_a_hole": [{"atom": "N5", "place": "0.7 Å into the GaN from interface 2", "bonds_angstrom": {"Si209": 1.798, "Ga18": 1.936, "Ga23": 1.947, "Ga21": 1.967}, "iao_charge": -0.92, "N 1s shift, eV": {"HSE06": 0.31, "r²SCAN": 0.31, "PBEsol": 0.28}, "parts_of_PBEsol's_shift_eV": {"initial_state": -0.07, "final_state": 0.35}}, {"atom": "N3", "place": "0.7 Å into the GaN from interface 2", "bonds_angstrom": {"Ga29": 1.915, "Ga28": 1.916, "Ga21": 1.934, "Ga161": 1.983}, "iao_charge": -0.89, "N 1s shift, eV": {"HSE06": -0.04, "r²SCAN": -0.03, "PBEsol": -0.02}, "parts_of_PBEsol's_shift_eV": {"initial_state": -0.2, "final_state": 0.18}}, {"atom": "N7", "place": "0.9 Å into the GaN from interface 2", "bonds_angstrom": {"H173": 1.025, "Ga25": 1.926, "Ga19": 1.927, "Ga20": 1.927}, "iao_charge": -0.83, "N 1s shift, eV": {"HSE06": 0.56, "r²SCAN": 0.6, "PBEsol": 0.51}, "parts_of_PBEsol's_shift_eV": {"initial_state": -0.1, "final_state": 0.61}}, {"atom": "N61", "place": "5.9 Å into the GaN from interface 2", "bonds_angstrom": {"Ga77": 1.936, "Ga82": 1.937, "Ga76": 1.942, "Ga46": 1.952}, "iao_charge": -0.86, "N 1s shift, eV": {"HSE06": -0.02, "r²SCAN": -0.02, "PBEsol": -0.02}, "parts_of_PBEsol's_shift_eV": {"initial_state": -0.02, "final_state": 0.0}}], "agreement_of_the_functionals_on_those_shifts": {"margin": 0.1, "all methods": {"on_each_atom's_sign": {"agree": 2, "disagree": 0, "too_close_to_tell": 2}, "on_each_pair's_order": {"agree": 5, "disagree": 0, "too_close_to_tell": 1}}, "r²SCAN against HSE06": {"on_each_atom's_sign": {"agree": 2, "disagree": 0, "too_close_to_tell": 2}, "on_each_pair's_order": {"agree": 5, "disagree": 0, "too_close_to_tell": 1}, "mean_difference": 0.0125, "mean_absolute_difference_as_percent_of_the_mean_size": 5.4, "mean_absolute_difference_in_changes_between_atoms_as_percent_of_their_mean_size": 6.1}, "PBEsol against HSE06": {"on_each_atom's_sign": {"agree": 2, "disagree": 0, "too_close_to_tell": 2}, "on_each_pair's_order": {"agree": 5, "disagree": 0, "too_close_to_tell": 1}, "mean_difference": -0.015, "mean_absolute_difference_as_percent_of_the_mean_size": 10.8, "mean_absolute_difference_in_changes_between_atoms_as_percent_of_their_mean_size": 11.3}}, "PBEsol's initial-state shifts of all the N atoms, with no hole": [{"layer": "GaN", "bonded_to": "four Ga", "atoms": 64, "mean_eV": -0.03, "range_eV": [-0.67, 0.47]}, {"layer": "GaN", "bonded_to": "three Ga and one H", "atoms": 4, "mean_eV": -0.06, "range_eV": [-0.22, 0.05]}, {"layer": "GaN", "bonded_to": "three Ga and one Si", "atoms": 7, "mean_eV": -0.01, "range_eV": [-0.29, 0.38]}], "median minutes for one hole on 32 CPUs, with each functional starting from the last one's orbitals": {"PBEsol": 4.9, "r²SCAN": 4.3, "HSE06": 37.4}, "run_times": ["single points of the ground state in VASP, in PBEsol, then r²SCAN, then HSE06 (266 atoms): 4,218 s on 32 vCPUs (Intel Xeon).", "single points with a core hole in VASP, in PBEsol, then r²SCAN, then HSE06, 4 runs (266 atoms): 2,551 to 4,630 s each on 32 vCPUs (AMD EPYC, Intel Xeon)."]}